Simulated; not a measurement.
{"formula": "Fe4Ni7Ir", "space_group": "P-1", "property": "plasma frequency and Fermi velocity", "method": {"name": "r²SCAN", "program": "The DFT code and BoltzTraP2 26.3.1", "known_error": "In our tests on 28 metals, its plasma frequencies missed the measured ones by 13% in the median and were mostly too high, most of all in the magnets Fe and FeSn, at 1.7 and 2.6 times the measured."}, "notes": ["BoltzTraP2 interpolated the bands from 5882 irreducible k-points. The sums over the Fermi surface are at 300 K, without spin–orbit coupling. The plasma frequency is Drude's, unscreened. All electrons are taken to have one mean free path λ, which isn't calculated. Correlations that make electrons heavier are left out.", "These are the figures of the magnetic order that is given, and can change much with that order.", "The remaining notes are on the crystal's structure and ground state.", "r²SCAN puts the magnetic metals Cr, Fe and Co too low in energy beside many of their compounds, so one that has been made can seem unstable, most of all where that element is among its competing phases.", "r²SCAN can give a metal moments that are too large, or that the real one lacks, and can choose the wrong order."], "values": {"plasma_frequency_eV": 4.2, "rms_fermi_velocity_1e5_m_per_s": 3.14, "resistivity_times_mean_free_path_1e-16_ohm_m2": 12.5, "lowest_plasma_frequency_eV": 3.81, "highest_plasma_frequency_eV": 4.49, "resistivity_times_mean_free_path_along_best_axis_1e-16_ohm_m2": 11.3, "resistivity_times_mean_free_path_along_worst_axis_1e-16_ohm_m2": 15.0, "spin_polarisation_of_current_percent": 69}, "structure": {"cell": {"a": 4.385, "b": 5.051, "c": 6.669, "alpha": 112.35, "beta": 90.57, "gamma": 90.2}, "sites": [["Fe", "2i", 0.1675, 0.5936, 0.6669], ["Fe", "2i", 0.3452, 0.6865, 0.3359], ["Ni", "1a", 0, 0, 0], ["Ni", "2i", 0.1647, 0.0805, 0.6625], ["Ni", "2i", 0.3339, 0.1754, 0.3351], ["Ni", "2i", 0.4941, 0.2445, 0.0025], ["Ir", "1c", 0, 0.5, 0]], "relaxed_in": "r²SCAN", "starting_structure": "a calculated one from the Alexandria database"}, "ground_state": {"method": "r²SCAN", "program": "dft", "energy_above_hull_meV_per_atom": 80, "magnetic_order": "ferromagnetic"}, "notes_on_the_results": {"notes": ["The plasma frequency is 4.49 eV at 17° from b, 4.29 at 17° from the normal to the bc plane and 3.81 at 5° from the normal to the ab plane, with a root mean square of 4.20.", "The resistivity times λ is 11.3 × 10⁻¹⁶ Ω m² at 13° from [1−10], 11.9 at 13° from [110] and 15.0 at 12° from the normal to the ab plane, with a harmonic mean of 12.5.", "The mean plasma frequency is 3.87 eV for the majority spin and 1.65 eV for the minority spin, which add in squares. In these sums the two spins have 0.15 and 0.63 states per eV and atom, with root-mean-square velocities of 6.57 and 1.37 × 10⁵ m/s. With one relaxation time, the current's spin polarisation is 69%, in favour of the majority spin."]}, "run_times": {"this_property": ["r²SCAN single point with band energies, 33 runs (12 atoms, 672 k-points, spin-polarised): from 41 s (bands at 309 k-points) to 2.1 min (bands at 257 k-points) on 16 vCPUs, summing to 36 min.", "BoltzTraP2, band interpolation and Boltzmann transport, 3 runs (12 atoms, 18 bands): from 21 s (281 irreducible k-points) to 36 s (2,102 irreducible k-points) on 4 vCPUs (AMD EPYC), summing to 81 s.", "BoltzTraP2, band interpolation and Boltzmann transport (12 atoms, 18 bands, 5,882 irreducible k-points): 93 s on 32 vCPUs (AMD EPYC).", "Together these used 11 vCPU-hours."]}}